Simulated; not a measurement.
{"formula": "FeSi4P4", "space_group": "P1", "property": "lattice thermal conductivity", "of": {"temperature_K": 300}, "method": {"name": "the phonons' Boltzmann equation with three-phonon, four-phonon and isotope scattering, and wave-like tunnelling between branches, on forces from r²SCAN", "program": "The DFT code, phono3py 4.13 and FourPhonon 1.3, with our own scripts for the force constants", "known_error": "In our test of r²SCAN near 300 K on 44 crystals that are bonded in three dimensions, it lay typically 13% above single crystals' measured values and 50% above polycrystals', and one in ten was off by a factor of 2."}, "notes": ["The crystal is taken as perfectly ordered, and any mixing of its elements on one kind of site, as in a solid solution, would usually lower the conductivity, and greatly if their masses differ widely.", "The conductivity is a mean over directions, for the perfect lattice as it is at 0 K, whether or not that survives to this temperature.", "The force constants were fitted to the forces in 296 randomly displaced supercells, with Born charges found by perturbation theory with r²SCAN.", "The strongest bonds set the cubic forces' share, which says little of a loosely held atom.", "The carriers' medians are weighted by the heat that each mode carries, and that of the free path needn't be the product of the other two. These medians follow whichever modes still carry the heat, so more scattering can raise them.", "Branches are counted from the lowest at each wavevector.", "The phonons' mesh has 1,089 wavevectors, and a listed mode's share of the heat is that of all its equivalent wavevectors together. The modes nearest Γ also stand for the longer waves that the mesh misses, so their shares, and those of the lowest frequencies, depend on the mesh.", "The grains' walls are taken to scatter every phonon.", "An element's sites are numbered in the order in which the structure lists them.", "Wavevectors q are in the reciprocal axes of the conventional cell.", "The remaining notes are on the crystal's structure and ground state.", "The gap in r²SCAN is typically 20 to 30% too narrow, by our tests."], "structure": {"cell": {"a": 4.873, "b": 5.545, "c": 6.06, "alpha": 85.34, "beta": 68.37, "gamma": 70.39}, "sites": [["Fe", "1a", 0, 0, 0], ["Si", "1a", 0.2385, 0.3382, 0.431], ["Si", "1a", 0.3458, 0.5999, 0.8853], ["Si", "1a", 0.681, 0.7771, 0.2165], ["Si", "1a", 0.8473, 0.9715, 0.6973], ["P", "1a", 0.1568, 0.0112, 0.3092], ["P", "1a", 0.3296, 0.2194, 0.7686], ["P", "1a", 0.6341, 0.3998, 0.1177], ["P", "1a", 0.7637, 0.6423, 0.5646]], "relaxed_in": "r²SCAN", "starting_structure": "a calculated one from the Materials Project"}, "values": {"conductivity_W_per_m_K": 44, "conductivity_by_axis_W_per_m_K": {"a": 45, "b": 44, "c": 46}, "principal_conductivities_W_per_m_K": [41, 43, 49], "isotopically_pure_conductivity_W_per_m_K": 45, "conductivity_in_100_nm_grains_W_per_m_K": 18, "frequency_below_which_heat_is_carried_in_100_nm_grains_cm-1": {"50%": 145, "90%": 243}, "percent_of_heat_by_the_lowest_three_branches_in_100_nm_grains": 67, "lattice_thermal_diffusivity_mm2_per_s": 21, "isochoric_heat_capacity_MJ_per_m3_K": 2.08, "heat_carriers": {"median_free_path_nm": 150, "median_speed_km_per_s": 4.6, "median_lifetime_ps": 32, "percent_of_heat_capacity_that_carries_half_the_heat": 1.6}, "frequency_below_which_heat_is_carried_cm-1": {"50%": 108, "90%": 204}, "percent_of_heat_by_frequency_cm-1": {"0 to 50": 13, "50 to 75": 17, "75 to 100": 13, "100 to 125": 16, "125 to 150": 15, "150 to 175": 10, "175 to 200": 5, "200 to 225": 4, "225 to 250": 3, "over 250": 4}, "percent_of_heat_by_branch": {"1": 38, "2": 25, "3": 20, "4": 4, "5": 2, "6": 3, "7 to 27": 8}, "modes_that_carry_the_most_heat": [{"branch": 1, "at": "q = (0, 0, 1/9)", "equivalent_wavevectors": 2, "frequency_cm-1": 34, "speed_km_per_s": 5.8, "lifetime_ps": 200, "percent_of_heat": 1.5}, {"branch": 1, "at": "q = (1/11, 0, 0)", "equivalent_wavevectors": 2, "frequency_cm-1": 35, "speed_km_per_s": 5.2, "lifetime_ps": 220, "percent_of_heat": 1.3}, {"branch": 1, "at": "q = (1/11, 0, 1/9)", "equivalent_wavevectors": 2, "frequency_cm-1": 37, "speed_km_per_s": 4.9, "lifetime_ps": 250, "percent_of_heat": 1.3}, {"branch": 1, "at": "q = (0, 1/11, 0)", "equivalent_wavevectors": 2, "frequency_cm-1": 29, "speed_km_per_s": 5.2, "lifetime_ps": 250, "percent_of_heat": 1.3}, {"branch": 3, "at": "q = (0, 0, 1/9)", "equivalent_wavevectors": 2, "frequency_cm-1": 55, "speed_km_per_s": 8.4, "lifetime_ps": 83, "percent_of_heat": 1.3}, {"branch": 3, "at": "q = (1/11, 0, 0)", "equivalent_wavevectors": 2, "frequency_cm-1": 60, "speed_km_per_s": 8.4, "lifetime_ps": 71, "percent_of_heat": 1.1}, {"branch": 1, "at": "q = (1/11, 1/11, 0)", "equivalent_wavevectors": 2, "frequency_cm-1": 36, "speed_km_per_s": 4.9, "lifetime_ps": 190, "percent_of_heat": 1.0}, {"branch": 3, "at": "q = (0, 1/11, 0)", "equivalent_wavevectors": 2, "frequency_cm-1": 51, "speed_km_per_s": 8.8, "lifetime_ps": 65, "percent_of_heat": 1.0}], "heat_capacity_weighted_anharmonic_linewidth_percent_of_frequency": 0.26, "cubic_forces_at_classical_thermal_displacements_percent_of_harmonic": 13, "four_phonon_percent_of_heat_carrying_phonons_scattering": 3, "tunnelling_percent_of_conductivity": 0}, "ground_state": {"method": "r²SCAN", "program": "dft", "energy_above_hull_meV_per_atom": 0, "magnetic_order": "none"}, "notes_on_the_results": {"notes": ["The direction of the lowest principal value lies 38° from the normal to a and c.", "The conductivity would be 3% higher without four-phonon scattering, and unchanged in the relaxation-time approximation.", "Our own correction for the longest sound waves, which phono3py's mesh samples poorly, gives 10% of the conductivity.", "By the fitted force constants, the lowest optical mode at Γ is 210 cm⁻¹, with 51% of its kinetic energy on Si (23% on Si1 and 14% on Si2) and 42% on P (18% on P4 and 13% on P3); and the lowest mode of the waves that double the cell, at q = (0, 0, 1/2), is 134 cm⁻¹, with 34% of its kinetic energy on P (16% on P3), 34% on Si (15% on Si2 and 11% on Si3) and 32% on Fe.", "A separate calculation of its harmonic spectrum, by frozen waves, found no imaginary mode at its own wavevectors."]}, "run_times": {"this_property": ["Drawing of randomly displaced supercells: 2 s on 4 vCPUs (AMD EPYC).", "r²SCAN single point, 208 runs: from 10 s (27 atoms, 12 k-points) to 37 s (45 atoms, 2×2×2 k-mesh) on 4 vCPUs (AMD EPYC), summing to 59 min.", "r²SCAN single point, 92 runs: from 7 s (27 atoms, 36 k-points) to 16 s (45 atoms, 12 k-points) on 16 vCPUs, summing to 14 min.", "r²SCAN DFPT permittivity and Born charges with their ground state (9 atoms, 120 k-points, further k-points of its own for the field's response): 43 s on 16 vCPUs (AMD EPYC).", "phono3py and FourPhonon, phonon Boltzmann transport with three-phonon scattering and randomly sampled four-phonon processes, after a fit of force constants to given forces (9 atoms, 1,089 three-phonon q-points): 13 min on 16 vCPUs (AMD EPYC).", "Together these used 11 vCPU-hours."]}}